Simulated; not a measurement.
{"property": "binding energies and charge levels of a defect pair", "host": "quartz-type GeO₂", "formula": "GeO2", "space_group": "P3_121", "defect": "P on a site of Ge next to Y on a site of Ge", "symbol": "P_Ge–Y_Ge", "method": "The defects' values and the gaps are calculated by DFT, and not measured. The main ones are the hybrid HSE06's, with PBE0's and r²SCAN's beside them where those were obtained. The program is the DFT code, a plane-wave PAW code, at 420 eV, with one mean-value k-point in each supercell. In every functional the cell is held at r²SCAN's lattice, and the host's sites and the distances between them are r²SCAN's. At each charge r²SCAN relaxed many starts in the small cell (sites, bonds made or broken, spins and random moves), and the best of those in the main cell. HSE06 then relaxed the best few at the charges that might be stable, with further starts where a carrier might settle on one atom. PBE0, whose gap is wider, relaxed HSE06's lowest states again. Charged cells have Kumagai and Oba's correction (Phys. Rev. B 89, 195205), by our own code, with the static permittivity. Band edges are the perfect crystal's in the same functional, a hybrid's from a coarse mesh plus r²SCAN's change to a fine one, and they aren't shifted to the measured gap. A hybrid's band edges have the atoms where its own relaxed perfect supercell has them. As a check of the size, r²SCAN's lowest structures were relaxed again in the large cell. There is no spin–orbit coupling, dispersion term or vibrational energy. Each run's spin is collinear and fixed. Open shells with no net spin were tried only on dangling bonds in a covalent crystal, or where some moments had turned over by themselves. Holes on separate anions were mostly tried only with parallel spins, so their net spin is undecided.", "known_error": "Against 60 measured levels of pairs, most of them in Si and none a deep one in an oxide, this method's HSE06 missed by 0.09 eV on average and by at most 0.42, so close levels or spins may be in the wrong order, and 14 of the 60 came out metastable or at or beyond a band's edge. Against 18 measured binding energies HSE06 missed by 0.21 eV on average and by at most 0.74, nearly always binding too strongly. Other functionals' values weren't checked against measurements. Levels in wide-gap oxides and nitrides are probably less sure, since they move with the share of exact exchange. The large cell moved about 95% of r²SCAN's levels and bindings by 0.09 eV or less, though it tends to move a layered host's further. Searching 61 defects again, with three times the random moves, found a lower state in HSE06 for 5 of them, by 0.2 to 0.5 eV, and at 7 of 183 stable charges.", "definitions": "The two parts are nearest neighbours of their kinds of site, and an interstitial lies beside its partner or on an atom beside it. A binding energy is the separate parts' energy less the pair's, so it's positive where they attract. At a fixed charge the parts share it in the cheapest way that their counted states allow, which may leave a hole (h⁺) or an electron (e⁻) to the crystal. At a given Fermi level each has its own stable charge, and electrons come and go at that level. A neutral defect is the lowest of its neutral state and its charged ones with their carriers given to the crystal, at the band's edge or self-trapped. Each charge has the lowest sites, shape and spin that were found for it, so a level may join states on unlike sites. Levels are thermodynamic. Stable charges, structures and unlabelled values are HSE06's. A level at or just beyond an edge is of a localised state, and may lie inside the real gap, above all where HSE06's is too narrow. Another functional's values are for the same charges, from its own valence band, and may lie outside its own gap. They're left out where no such state was obtained in it, or its lowest isn't counted. A state isn't counted if a carrier has over 30% of its weight spread on the far half of the atoms, so shallow, hydrogen-like levels are missing, and such a donor or acceptor shows as charged across the gap. Nor is one in which the host breaks down at an extreme charge, by joining its anions with more holes than the parts bring or by further atoms leaving their sites, though most that have a milder charge's shape do count, as do most pairs with v_O at +2. Such states weren't searched in full. A state's energy is its cell's less the perfect cell's, with its electrons exchanged at the valence band's top and no reservoir for its atoms. Its nearest atoms are in Å from its middle. An atom's moment is the spin in its share of the cell, which can be a neighbour's dangling bond's. A small v is a vacancy.", "notes_with_values_in_HSE06_unless_they_name_another_method": ["Some of these results are doubtful; see the notes after them."], "band_gap_eV": {"HSE06": 5.55, "PBE0": 6.29, "r2SCAN": 4.22}, "binding_energies": {"at_fixed_charge": [{"reaction": "P_Ge(+1) + Y_Ge(+1) → P_Ge–Y_Ge(+2)", "binding_eV": {"HSE06": 0.31, "PBE0": 0.31}}, {"reaction": "P_Ge(+1) + Y_Ge(0) → P_Ge–Y_Ge(+1)", "binding_eV": {"HSE06": 0.86, "PBE0": 0.87, "r2SCAN": 0.82, "r2SCAN_in_the_large_cell": 0.81}}, {"reaction": "P_Ge(+1) + Y_Ge(-1) → P_Ge–Y_Ge(0)", "binding_eV": {"HSE06": 1.35, "PBE0": 1.35, "r2SCAN": 1.32, "r2SCAN_in_the_large_cell": 1.3}}], "by_fermi_level_in_HSE06": [{"fermi_level": "the host's own trapped hole's", "reaction": "P_Ge(+1) + Y_Ge(+2) + e⁻ → P_Ge–Y_Ge(+2)", "doubt": "Undecided, since in HSE06 it would move by -1.9 eV with the rearranged states that aren't counted.", "binding_eV": {"HSE06": -0.2}}, {"fermi_level": "mid-gap", "reaction": "P_Ge(+1) + Y_Ge(-1) → P_Ge–Y_Ge(0)", "binding_eV": {"HSE06": 1.35}}, {"fermi_level": "the conduction band's bottom", "reaction": "P_Ge(-1) + Y_Ge(-1) → P_Ge–Y_Ge(0) + 2 e⁻", "binding_eV": {"HSE06": 0.97}}], "between_neutral_defects_in_HSE06": {"binding_eV": {"HSE06": 5.13}, "with_their_carriers_in_the_crystal": ["P_Ge(+1)"]}}, "stable_charges_in_HSE06": [2, 1, 0], "charge_transition_levels": [{"transition": "(+2/+1)", "above_valence_band_eV": {"HSE06": 0.58, "PBE0": 0.98, "r2SCAN": -0.2, "r2SCAN_in_the_large_cell": -0.19}, "below_conduction_band_in_HSE06_eV": 4.97}, {"transition": "(+1/0)", "above_valence_band_eV": {"HSE06": 1.28, "PBE0": 1.68, "r2SCAN": 0.47, "r2SCAN_in_the_large_cell": 0.49}, "below_conduction_band_in_HSE06_eV": 4.27}], "levels_at_or_just_beyond_an_edge_in_HSE06": [{"transition": "(0/-2)", "above_valence_band_eV": {"HSE06": 5.58, "PBE0": 5.97, "r2SCAN": 4.56, "r2SCAN_in_the_large_cell": 4.58}, "below_conduction_band_in_HSE06_eV": -0.03, "below_conduction_band_in_PBE0_eV": 0.33}], "parts_alone": {"P_Ge": {"stable_charges_in_HSE06": [1, -1], "charge_transition_levels": [{"transition": "(+1/-1)", "above_valence_band_eV": {"HSE06": 5.36, "PBE0": 5.75, "r2SCAN": 4.36, "r2SCAN_in_the_large_cell": 4.37}, "below_conduction_band_in_HSE06_eV": 0.19}], "levels_of_metastable_charges_between": [{"transition": "(0/-1)", "above_valence_band_eV": {"HSE06": 4.24, "r2SCAN": 3.3}, "below_conduction_band_in_HSE06_eV": 1.31}]}, "Y_Ge": {"stable_charges_in_HSE06": [2, 1, 0, -1], "charge_transition_levels": [{"transition": "(+2/+1)", "above_valence_band_eV": {"HSE06": 0.55, "PBE0": 0.95}, "below_conduction_band_in_HSE06_eV": 5.0}, {"transition": "(+1/0)", "above_valence_band_eV": {"HSE06": 1.14, "PBE0": 1.53}, "below_conduction_band_in_HSE06_eV": 4.41}, {"transition": "(0/-1)", "above_valence_band_eV": {"HSE06": 1.77, "PBE0": 2.17, "r2SCAN": 0.97, "r2SCAN_in_the_large_cell": 0.98}, "below_conduction_band_in_HSE06_eV": 3.78}]}}, "states": [{"method": "HSE06", "charge": 2, "stable_for_fermi_levels_eV": [0.0, 0.58], "net_spin_μB": 2, "structure": "One P lies 0.30 Å from a 4-fold site of Ge, with 4 O at 1.49 to 1.55 Å. One Y lies between the sites, with 6 O at 2.03 to 2.72 Å. A 4-fold site of Ge is empty, 3.45 Å from the P and 1.14 Å from the Y. Those two atoms are 3.55 Å apart. Its largest moments, in μB, are 0.96 on O and 0.89 on O.", "energy_eV": {"HSE06": 3976.741}, "of_which_Kumagai_Oba_correction_eV": 1.085, "nearest_atoms": ["P -0.36 1.63 -1.59", "Y -0.29 -0.70 1.10", "O -0.57 0.63 -0.50", "O 1.42 -1.42 -0.71", "O -1.09 1.18 -2.86", "O 1.11 1.80 -1.99", "O -0.86 3.00 -1.07", "O 1.53 -0.42 1.94", "O -0.28 -2.95 1.00", "O -1.02 0.86 2.77"], "next_state_found": {"method": "HSE06", "higher_by_eV": {"HSE06": 0.05}, "net_spin_μB": 2, "structure": "One P lies on a 4-fold site of Ge, with 4 O at 1.49 to 1.55 Å. One Y lies between the sites, with 7 O at 2.03 to 2.93 Å. A 4-fold site of Ge is empty, 3.41 Å from the P and 1.55 Å from the Y. Those two atoms are 3.59 Å apart. Its largest moments, in μB, are 0.97 on O and 0.92 on O."}}, {"method": "HSE06", "charge": 1, "stable_for_fermi_levels_eV": [0.58, 1.28], "net_spin_μB": 1, "structure": "One P lies 0.35 Å from a 4-fold site of Ge, with 4 O at 1.49 to 1.55 Å. One Y lies 0.93 Å from a 4-fold site of Ge, with 6 O at 2.04 to 3.00 Å. Those two atoms are 3.54 Å apart. Its largest moments, in μB, are 0.93 on O.", "energy_eV": {"HSE06": 3977.32}, "of_which_Kumagai_Oba_correction_eV": 0.292, "nearest_atoms": ["P -0.14 1.18 -1.31", "Y 0.14 -1.18 1.31", "O -0.39 0.15 -0.26", "O -0.86 0.78 -2.61", "O 1.34 1.35 -1.70", "O -0.62 2.55 -0.76", "O -0.33 -3.17 1.40", "O 1.95 -0.94 2.28", "O 1.78 -1.81 -0.45"], "next_state_found": {"method": "HSE06", "higher_by_eV": {"HSE06": 0.11}, "net_spin_μB": 1, "structure": "One P lies on a 4-fold site of Ge, with 4 O at 1.49 to 1.55 Å. One Y lies 0.93 Å from a 4-fold site of Ge, with 6 O at 2.09 to 2.55 Å. Those two atoms are 3.52 Å apart. Its largest moments, in μB, are 0.88 on O."}}, {"method": "HSE06", "charge": 0, "stable_for_fermi_levels_eV": [1.28, 5.55], "net_spin_μB": 0, "structure": "One P lies on a 4-fold site of Ge, with 4 O at 1.49 to 1.56 Å. One Y lies on a 4-fold site of Ge, with 4 O at 2.07 to 2.18 Å. Those two atoms are 3.37 Å apart.", "energy_eV": {"HSE06": 3978.602}, "of_which_Kumagai_Oba_correction_eV": 0, "nearest_atoms": ["P -1.34 0.28 0.99", "Y 1.34 -0.28 -0.99", "O 0.08 0.52 0.61", "O -2.00 1.59 1.44", "O -2.11 -0.27 -0.24", "O -1.45 -0.74 2.15", "O 0.56 -2.07 -1.69", "O 3.30 -0.48 -0.36", "O 1.07 1.08 -2.53"], "next_state_found": {"method": "HSE06", "higher_by_eV": {"HSE06": 0.04}, "net_spin_μB": 0, "structure": "One P lies 0.30 Å from a 4-fold site of Ge, with 4 O at 1.49 to 1.55 Å. One Y lies on a 4-fold site of Ge, with 4 O at 2.07 to 2.16 Å. Those two atoms are 3.39 Å apart."}}, {"method": "HSE06", "charge": -1, "stable_for_fermi_levels_eV": null, "net_spin_μB": 1, "structure": "One P lies 0.39 Å from a 4-fold site of Ge, with 4 O at 1.50 to 1.58 Å. One Y lies 0.41 Å from a 4-fold site of Ge, with 5 O at 2.08 to 2.89 Å. Those two atoms are 3.31 Å apart. Its largest moments, in μB, are 0.43 on Ge and 0.15 on O.", "energy_eV": {"HSE06": 3984.752}, "of_which_Kumagai_Oba_correction_eV": 0.202}, {"method": "HSE06", "charge": -2, "stable_for_fermi_levels_eV": null, "net_spin_μB": 0, "structure": "One O lies between the sites, with 1 P at 1.56 Å and 1 Ge at 1.77 Å. One O lies between the sites, with 1 P at 1.51 Å, 1 Ge at 2.04 Å and 5 O at 2.39 to 2.61 Å. One P lies 0.96 Å from a 4-fold site of Ge, with 4 O at 1.49 to 1.58 Å. One Y lies 0.63 Å from a 4-fold site of Ge, with 5 O at 2.07 to 2.58 Å. A 2-fold site of O is empty, 1.90 Å from the O, 3.89 Å from the O and 2.52 Å from the P. A 2-fold site of O is empty, 1.19 Å from the O, 1.24 Å from the O and 1.01 Å from the P. The two empty sites are 2.79 Å apart.", "energy_eV": {"HSE06": 3989.759}, "of_which_Kumagai_Oba_correction_eV": 0.762}], "search": {"charges_tried": [-4, -3, -2, -1, 0, 1, 2, 3, 4], "r2SCAN_relaxations_in_the_small_cell": 429, "r2SCAN_relaxations_in_the_main_cell": 67, "HSE06_relaxations": 36}, "host_crystal": {"lattice": "relaxed in r²SCAN", "primitive_cell_Å": ["4.9865 0.0000 0.0000", "-2.4932 4.3184 0.0000", "0.0000 0.0000 5.6772"], "atoms_Å": ["Ge 2.2495 0.0000 1.8924", "Ge -1.1247 1.9481 3.7848", "Ge 1.3685 2.3703 0.0000", "O -1.2737 3.0090 2.4028", "O 0.5242 1.7109 4.2952", "O 0.7495 3.9169 0.5104", "O 3.2427 0.4015 3.2744", "O 1.2196 1.3094 1.3820", "O 3.0174 2.6075 5.1668"], "static_permittivity_in_r2SCAN_xx_yy_zz": [5.9, 5.9, 6.0], "supercells": {"small": {"atoms": 72, "nearest_image_Å": 10.3}, "main": {"atoms": 126, "nearest_image_Å": 12.4, "matrix": [[0, 1, -2], [2, -1, 0], [-3, -2, 0]], "k_point": [0.23, 0.353, -0.208]}, "large": {"atoms": 270, "nearest_image_Å": 16}}}, "notes_on_the_results": {"notes_with_values_in_HSE06_unless_they_name_another_method": ["P_Ge–Y_Ge(-2) has more of the host's atoms off their sites than at 0, so its further carriers may be held by the rearranged host as much as by the defect.", "P_Ge–Y_Ge(+2) has a state in which atoms of the host have joined or left their sites to take the further holes, which isn't counted. It would lie under the less positive charges for a Fermi level below 1.41 eV. The state that is given lies 0.97 eV above it.", "P_Ge–Y_Ge(+3) has a state in which atoms of the host have joined or left their sites to take the further holes, which isn't counted. It would lie under the less positive charges for a Fermi level below 0.65 eV.", "P_Ge–Y_Ge(+4) has a state in which atoms of the host have joined or left their sites to take the further holes, which isn't counted. It would lie under the less positive charges for a Fermi level below 0.41 eV.", "P_Ge(-1) has more of the host's atoms off their sites than at +1, so its further carriers may be held by the rearranged host as much as by the defect.", "Y_Ge(+2) has another spin within 0.1 eV, so its spin is undecided.", "Y_Ge(+1) has another spin within 0.1 eV, so its spin is undecided.", "In r²SCAN, at some Fermi levels, the atoms of Y_Ge are lower as another defect of charge +3, which isn't counted. There: One Ge lies between the sites, with 5 O at 1.79 to 1.95 Å and 1 Ge at 2.71 Å. One O lies between the sites, with 2 O at 1.43 to 1.48 Å and 1 Y at 2.95 Å. One Y lies 0.73 Å from a 2-fold site of O, with 7 O at 2.00 to 2.95 Å. One O lies between the sites, with 1 Ge at 1.72 Å and 1 Y at 2.00 Å. A 4-fold site of Ge is empty, 1.59 Å from the Ge, 4.27 Å from the O and 1.68 Å from the Y. A 2-fold site of O is empty, 5.96 Å from the Ge, 2.49 Å from the O and 2.76 Å from the Y. A 4-fold site of Ge is empty, 4.66 Å from the Ge, 1.46 Å from the O and 1.64 Å from the Y.", "Y_Ge(+1) has a state in which atoms of the host have joined or left their sites to take the further holes, which isn't counted. It would lie under the less positive charges for a Fermi level below 2.00 eV. The state that is given lies 1.09 eV above it.", "Y_Ge(+2) has a state in which atoms of the host have joined or left their sites to take the further holes, which isn't counted. It would lie under the less positive charges for a Fermi level below 1.52 eV. The state that is given lies 1.35 eV above it.", "The search of Y_Ge(+2) was cut short, or few of its relaxations ended as this defect, so a lower state may be missing.", "Y_Ge(+3) has a state in which atoms of the host have joined or left their sites to take the further holes, which isn't counted. It would lie under the less positive charges for a Fermi level below 1.52 eV.", "In HSE06 the host traps a hole by itself, 0.04 eV from the band's edge, so a further one that a defect holds no more than 0.05 eV deeper isn't counted."]}, "run_times": ["search of many r²SCAN relaxations, four at a time, in the small cell, 12 runs (72 atoms): 447 to 1,845 s each on 16 vCPUs (AMD EPYC, Intel Xeon).", "r²SCAN relaxation, in the main cell, 68 runs: 32 to 368 s each on 8 vCPUs (AMD EPYC, Intel Xeon).", "HSE06 band edges, in the primitive cell (9 atoms): 16 s on 32 vCPUs (AMD EPYC).", "r²SCAN band edges, in the primitive cell, 2 runs (9 atoms): 5 to 15 s each on 32 vCPUs (AMD EPYC).", "HSE06 relaxation, in the main cell, 37 runs: 5 to 33 s each on one H100.", "r²SCAN relaxation, in the large cell, 6 runs: 4 to 15 s each on one H100.", "PBE0 relaxation, in the main cell, 6 runs: 5 to 10 s each on one H100.", "PBE0 band edges, in the primitive cell (9 atoms): 15 s on 32 vCPUs (AMD EPYC).", "HSE06 band edges, in the primitive cell (9 atoms): 63 s on 16 vCPUs (Intel Xeon).", "PBE0 band edges, in the primitive cell (9 atoms): 44 s on 16 vCPUs (Intel Xeon)."]}